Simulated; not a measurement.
{"formula": "YAuGe", "space_group": "P6_3mc", "property": "sound speeds, the Debye temperature, and rough estimates of the thermal conductivity", "method": {"name": "Christoffel's equation for sound, starting from the crystal as relaxed in rev-vdW-DF2", "program": "VASP 6.6.1", "run_in": "rev-vdW-DF2", "by_quantity": ["Debye temperature, longitudinal speed of sound, transverse speed of sound: rev-vdW-DF2, from the elastic constants"], "in_general": "The elastic constants, from strained cells in the ground state's own method, give the speeds and the Debye temperature. Cahill's model gives the conductivity of a glass, and Slack's formula a rough one for the crystal, with no scattering calculated and the anharmonicity guessed from Poisson's ratio. In our test on 51 measured crystals, with r²SCAN's elastic constants, Slack's was typically off by a factor of 2.6, either way. The ground state's own program gives the stresses. Our own scripts fit the elastic constants to them, and apply the published formulas.", "as_run": ["These runs relaxed the crystal again, and strained it, with the PAW file Y_sv."]}, "values": {"longitudinal_sound_speed_of_a_polycrystal_in_km/s": 4.12, "shear_sound_speed_of_a_polycrystal_in_km/s": 2.25, "Debye_mean_of_the_sound_speeds_in_km/s": 2.51, "highest_sound_speed_in_any_direction_in_km/s": 4.31, "lowest_sound_speed_in_any_direction_in_km/s": 2.09, "acoustic_impedance_of_a_polycrystal_in_MRayl": 39.4, "Debye_temperature_from_the_elastic_constants_in_K": 271, "least_lattice_thermal_conductivity_at_300_K_by_Cahill's_model_in_W/(m_K)": 0.6, "lattice_thermal_conductivity_at_300_K_by_Slack's_formula_in_W/(m_K)": null}, "structure": {"cell": {"a": 4.445, "c": 7.296}, "sites": [["Y", "2a", 0, 0, 0], ["Au", "2b", "1/3", "2/3", 0.2143], ["Ge", "2b", "1/3", "2/3", 0.7924]], "relaxed_in": "rev-vdW-DF2", "starting_structure": "a measured one from the Crystallography Open Database"}, "notes_on_the_results": {"notes": ["Sound, from the elastic constants by VASP's rev-vdW-DF2: in a polycrystal 4.12 km/s lengthwise and 2.25 in shear, from a bulk modulus of 97.7 GPa, a shear modulus of 48.4 GPa and a density of 9.55 g/cm³. Its acoustic impedance is 39.4 MRayl.", "The three waves' speeds in km/s are 4.31, 2.46 and 2.09 along a; 3.61, 2.46 and 2.46 along c. Over all directions they range from 2.09 to 4.31.", "Debye temperature: 271 K, from a mean speed of 2.51 km/s, which is over the single crystal's directions and weights the slowest waves most.", "Cahill's model gives 0.60 W/(m K) at 300 K for the conductivity that its lattice would have as a glass, which is roughly the least that it could have.", "In rev-vdW-DF2 it is a metal, whose electrons carry and scatter heat, so Slack's estimate is left out.", "These runs relaxed the crystal again, and strained it, with the PAW file Y_sv. The structure given here is from a relaxation with Y_sv_GW, and its volume is 0.2% larger than theirs."]}, "run_times": {"this_calculation": ["VASP, rev-vdW-DF2 single point for the elastic constants, 4 runs (6 atoms): from 38 s (245 k-points, light settings) to 63 s (245 k-points, spin-polarised, light settings) on 16 vCPUs (AMD EPYC), summing to 3.3 min.", "VASP, rev-vdW-DF2 relaxation for the elastic constants (6 atoms, 196 k-points, 4 steps): 3.0 min on 16 vCPUs (AMD EPYC).", "The learned potential PET-OMat, finite-difference Hessian to precondition DFT's relaxation for the elastic constants, 4 runs (6 atoms): 11 to 13 s each on 4 vCPUs (Intel Xeon), summing to 47 s.", "VASP, rev-vdW-DF2 relaxation in a fixed cell for the elastic constants, 4 runs (6 atoms, 2,250 k-points): from 4.4 min to 26 min (both of those: 3 steps) on 16 vCPUs (AMD EPYC), summing to 58 min.", "Together these used 17 vCPU-hours."]}}